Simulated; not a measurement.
{"material": "amorphous SiO₂/largely crystalline HfO₂ with an oxide layer of 75% Po and 25% Ga", "family": "dipole layers between amorphous silica and largely crystalline hafnia", "design": {"dopant": "Po", "codopant": "Ga", "share": 25}, "added_cations_1e14_per_cm2": {"Ga": 1.81, "Po": 5.44}, "method": "Learned potentials made this structure. NEP89 quenched the two films, and PET-MAD relaxed them, and then, with every mass set to 25 u, melted the middle of the stack at 5000 K, held it at 3200 K for 4.5 ps, cooled it to 1400 K in 9 ps and then to 100 K, and relaxed it. r²SCAN at 500 eV (PAW, Γ point, dipole correction) then relaxed it for up to 12 steps, towards 0.12 eV/Å. Atoms tagged 0 stayed where the potentials put them, and those tagged 2 moved as one body. The undoped stacks' and crystalline oxides' values were calculated beforehand in the DFT code, with the same PAW files. A threshold shift is the vacuum step of a blank, which is the same stack with a layer of HfO₂, less this stack's.", "check_against_measurements": "This method missed its check: for six elements, differences between mean shifts were 0.32 V off, where 0.25 was allowed and predicting no change gives 0.44. That supports a large change's direction, and not its size. The other quantities are unchecked. No measured shift was compared for Ga. No measured shift was compared for Po.", "limits": "There is no silicon channel, gate metal or fixed charge, and the layer was put at the interface by hand. The potentials have no explicit long-range electrostatics. PET-MAD's energies favour large dipoles more than r²SCAN's do, so it probably exaggerates differences between layers. The slab's free faces can set its gap. The melt's height is fixed by an assumed volume for each oxide, which the added thickness mostly repeats.", "note": "This is one small glass. Its step scatters from glass to glass by 0.6 to 1.2 V, depending on the layer, so only the mean of many is a prediction. A state's shares are as the DFT code divides it among the atoms, and another division would give other shares.", "zero_of_the_shifts": "The blank only adds HfO₂ to HfO₂, which should shift nothing, yet its vacuum step lies 0.26 ± 0.05 V from that of the stack with no layer, for an unknown cause. So the zero of these shifts is unsure by about that much, and those from the blank were mostly more negative than the measured ones.", "threshold_shift_of_all_cells_V": {"mean": -0.705, "standard_error": 0.066, "cells": 123, "mean_from_the_stack_with_no_layer": -0.446}, "r2SCAN": {"vacuum_step_hafnia_less_silica_eV": -0.511, "slab_gap_eV": 2.705, "highest_filled_state_shares": {"O": 0.95, "Si": 0.0, "Hf": 0.04, "Ga": 0.0, "Po": 0.0}, "lowest_empty_state_shares": {"O": 0.45, "Si": 0.05, "Hf": 0.0, "Ga": 0.0, "Po": 0.49}, "threshold_shift_V": -0.405, "largest_force_left_eV_per_angstrom": 0.09, "dopants": {"Ga": {"effective_coordination_number": 4.08, "oxygen_bond_angstrom": 1.869, "share_of_its_oxygens_on_Si": 0.11, "share_of_its_oxygens_on_Hf": 0.78}, "Po": {"effective_coordination_number": 3.84, "oxygen_bond_angstrom": 2.093, "share_of_its_oxygens_on_Si": 0.32, "share_of_its_oxygens_on_Hf": 0.55}}, "Si_O_Si_bridges": 44, "oxygens_on_one_Si": 8, "O_O_bonds": 0}, "structure_from_the_learned_potentials": {"cell_angstrom": [10.5, 10.5, 30.0], "elements": "O O O O O O O O O O Si O O Si O Si O Si Si Si O O Si O Si Si O O O O O O O O O Si Si Si Si O O O O Si Si Si Si O O O O O O Si O Si Si Si O Si Si O O O Si O O O O O O O O O Hf O O Hf O O O O Hf Hf O Hf Hf O O O O O O O Hf Hf Hf O O O Hf O O O O Hf O O O O O Hf Hf O O O O Hf O O O Hf Hf O O Hf Hf O O O Hf O Hf O O Hf Hf O Hf O Hf O O O O Ga O O O O O Po Po O Po O O O Ga O Po Po O O Po O O", "tags": "11111101011001100110110011000111111010000000110010101101010001010100000021221212222211112112111112211221111222121222221121212211222221111121221111111111111111111111111", "positions_angstrom": [[0.796, 8.301, 12.6], [7.607, 9.754, 14.962], [8.372, 9.76, 10.286], [0.304, 10.425, 11.03], [9.665, 5.527, 11.571], [7.595, 3.772, 15.903], [4.453, 9.65, 7.023], [4.822, 6.331, 11.112], [8.537, 1.467, 6.574], [8.162, 7.208, 10.527], [1.793, 7.317, 13.465], [7.376, 3.233, 5.261], [0.946, 4.693, 7.263], [2.679, 1.293, 12.931], [5.652, 0.542, 11.003], [6.876, 3.673, 9.185], [5.668, 2.308, 6.786], [5.637, 1.474, 12.357], [2.08, 3.084, 10.659], [7.638, 4.477, 6.302], [7.571, 4.659, 10.252], [7.024, 2.104, 9.572], [7.037, 1.801, 6.047], [3.736, 7.984, 9.082], [1.341, 3.574, 14.761], [9.865, 10.106, 9.76], [4.227, 7.091, 6.675], [0.634, 2.072, 6.855], [2.06, 8.692, 7.157], [4.519, 0.316, 19.161], [3.257, 4.176, 10.699], [3.383, 7.492, 13.637], [7.025, 1.004, 13.109], [0.809, 3.593, 11.507], [2.726, 4.394, 15.058], [10.15, 5.696, 7.287], [7.468, 8.586, 10.937], [1.544, 3.213, 7.592], [5.978, 0.838, 9.434], [6.539, 0.26, 5.67], [0.088, 8.867, 8.989], [5.784, 6.479, 8.652], [7.687, 3.846, 7.8], [4.573, 2.698, 7.912], [7.923, 10.173, 13.45], [5.024, 7.291, 9.835], [0.469, 8.68, 7.407], [9.09, 5.178, 6.162], [5.966, 8.51, 10.348], [5.279, 3.87, 8.827], [9.555, 10.315, 13.286], [10.352, 9.984, 6.631], [2.57, 1.712, 11.368], [0.445, 9.881, 12.54], [9.738, 0.863, 8.762], [0.419, 4.89, 12.335], [5.798, 6.813, 7.045], [8.766, 5.763, 10.23], [4.536, 1.378, 8.868], [9.944, 0.983, 7.161], [3.575, 8.362, 7.493], [7.439, 8.902, 12.529], [6.461, 5.6, 6.216], [0.508, 3.267, 16.092], [6.073, 9.755, 6.886], [4.274, 1.091, 13.227], [9.519, 5.755, 8.78], [6.605, 8.215, 6.734], [3.15, 3.108, 7.252], [6.627, 10.364, 8.302], [1.504, 2.949, 9.18], [10.481, 7.232, 6.89], [4.614, 1.391, 22.921], [8.097, 5.572, 19.148], [1.112, 8.112, 24.311], [1.109, 9.366, 22.728], [4.677, 2.886, 18.823], [6.36, 5.527, 23.21], [1.072, 7.304, 14.953], [1.114, 6.64, 22.923], [6.36, 4.153, 24.681], [8.108, 9.368, 22.728], [9.861, 5.529, 23.211], [4.613, 2.86, 24.312], [1.165, 0.17, 19.061], [1.054, 4.128, 20.625], [9.906, 1.402, 19.407], [2.612, 4.88, 17.753], [8.111, 6.643, 22.921], [9.831, 5.25, 21.209], [9.858, 2.755, 20.86], [1.114, 4.114, 22.731], [6.374, 5.337, 21.101], [6.343, 0.075, 20.994], [3.353, 7.009, 18.257], [1.222, 9.278, 20.587], [2.836, 1.555, 19.017], [2.863, 1.713, 24.738], [2.861, 4.154, 24.689], [9.64, 8.542, 17.073], [9.655, 6.922, 18.574], [9.856, 1.714, 24.738], [2.863, 6.964, 24.739], [6.405, 2.897, 20.68], [7.879, 8.058, 18.901], [8.197, 4.079, 20.572], [9.74, 5.612, 16.859], [6.361, 9.404, 24.686], [8.112, 1.396, 22.912], [4.611, 6.642, 22.919], [2.878, 10.464, 21.119], [9.859, 0.278, 23.211], [4.523, 4.11, 20.556], [6.36, 6.962, 24.738], [9.861, 6.964, 24.737], [4.617, 9.367, 22.726], [4.608, 4.115, 22.73], [2.861, 0.278, 23.211], [2.805, 8.113, 20.038], [7.134, 6.831, 16.102], [1.11, 1.391, 22.928], [4.601, 9.27, 20.517], [4.613, 8.112, 24.31], [10.037, 8.108, 20.248], [2.862, 9.405, 24.68], [8.111, 2.862, 24.307], [6.243, 1.438, 19.334], [2.824, 2.798, 20.575], [8.111, 4.12, 22.725], [6.366, 1.711, 24.735], [8.11, 8.112, 24.312], [9.86, 4.156, 24.682], [6.364, 0.275, 23.21], [2.802, 5.243, 21.099], [8.117, 0.2, 19.218], [6.402, 6.701, 19.537], [8.141, 9.209, 20.613], [1.646, 5.942, 12.558], [1.111, 2.864, 24.315], [3.268, 8.441, 16.727], [2.862, 5.526, 23.215], [9.856, 9.405, 24.683], [5.764, 5.767, 13.864], [4.704, 5.592, 19.148], [0.172, 4.384, 13.869], [8.072, 2.428, 17.003], [6.613, 1.312, 17.277], [5.023, 8.096, 18.809], [4.431, 6.165, 16.518], [1.912, 2.36, 13.861], [0.914, 2.775, 18.844], [4.02, 3.806, 16.718], [1.269, 8.818, 16.367], [1.228, 7.498, 17.92], [4.32, 4.831, 12.393], [5.587, 3.107, 12.148], [1.798, 10.469, 13.222], [9.893, 0.046, 21.052], [0.798, 4.269, 17.578], [2.918, 2.109, 17.082], [5.164, 7.304, 15.055], [7.928, 9.84, 17.022], [6.381, 8.069, 20.99], [0.458, 5.332, 19.059], [8.442, 5.508, 15.314], [9.27, 0.948, 16.956], [8.354, 2.794, 18.822]]}, "structure_after_r2SCAN": {"cell_angstrom": [10.5, 10.5, 30.0], "elements": "O O O O O O O O O O Si O O Si O Si O Si Si Si O O Si O Si Si O O O O O O O O O Si Si Si Si O O O O Si Si Si Si O O O O O O Si O Si Si Si O Si Si O O O Si O O O O O O O O O Hf O O Hf O O O O Hf Hf O Hf Hf O O O O O O O Hf Hf Hf O O O Hf O O O O Hf O O O O O Hf Hf O O O O Hf O O O Hf Hf O O Hf Hf O O O Hf O Hf O O Hf Hf O Hf O Hf O O O O Ga O O O O O Po Po O Po O O O Ga O Po Po O O Po O O", "tags": "11111101011001100110110011000111111010000000110010101101010001010100000021221212222211112112111112211221111222121222221121212211222221111121221111111111111111111111111", "positions_angstrom": [[0.743, 8.228, 12.523], [7.523, 9.649, 14.937], [8.348, 9.742, 10.256], [0.249, 10.416, 11.048], [9.654, 5.496, 11.554], [7.413, 3.738, 15.848], [4.453, 9.65, 7.023], [4.773, 6.28, 11.09], [8.537, 1.467, 6.574], [8.157, 7.195, 10.512], [1.714, 7.264, 13.448], [7.376, 3.233, 5.261], [0.946, 4.693, 7.263], [2.629, 1.204, 12.911], [5.649, 0.543, 11.003], [6.876, 3.673, 9.185], [5.668, 2.308, 6.786], [5.612, 1.451, 12.375], [2.059, 3.016, 10.669], [7.638, 4.477, 6.302], [7.563, 4.653, 10.256], [7.022, 2.105, 9.573], [7.037, 1.801, 6.047], [3.736, 7.984, 9.082], [1.247, 3.475, 14.724], [9.847, 10.099, 9.755], [4.227, 7.091, 6.675], [0.634, 2.072, 6.855], [2.06, 8.692, 7.157], [4.349, 0.267, 19.076], [3.248, 4.08, 10.763], [3.304, 7.438, 13.624], [6.997, 0.955, 13.123], [0.781, 3.532, 11.498], [2.647, 4.27, 15.005], [10.15, 5.696, 7.287], [7.453, 8.567, 10.913], [1.544, 3.213, 7.592], [5.978, 0.838, 9.434], [6.539, 0.26, 5.67], [0.088, 8.867, 8.989], [5.784, 6.479, 8.652], [7.687, 3.846, 7.8], [4.573, 2.698, 7.912], [7.884, 10.108, 13.453], [5.005, 7.268, 9.837], [0.469, 8.68, 7.407], [9.09, 5.178, 6.162], [5.945, 8.486, 10.352], [5.279, 3.87, 8.827], [9.525, 10.227, 13.316], [10.352, 9.984, 6.631], [2.512, 1.614, 11.345], [0.402, 9.811, 12.532], [9.738, 0.863, 8.762], [0.377, 4.82, 12.331], [5.798, 6.813, 7.045], [8.762, 5.752, 10.223], [4.536, 1.378, 8.868], [9.944, 0.983, 7.161], [3.575, 8.362, 7.493], [7.415, 8.86, 12.501], [6.461, 5.6, 6.216], [0.395, 3.16, 16.041], [6.073, 9.755, 6.886], [4.23, 1.045, 13.21], [9.519, 5.755, 8.78], [6.605, 8.215, 6.734], [3.15, 3.108, 7.252], [6.627, 10.364, 8.302], [1.504, 2.949, 9.18], [10.481, 7.232, 6.89], [4.412, 1.38, 22.83], [7.9, 5.519, 19.045], [0.909, 8.101, 24.22], [0.907, 9.355, 22.637], [4.489, 2.849, 18.773], [6.158, 5.517, 23.119], [0.95, 7.3, 14.905], [0.912, 6.63, 22.832], [6.158, 4.142, 24.59], [7.905, 9.357, 22.637], [9.659, 5.518, 23.12], [4.411, 2.85, 24.221], [0.959, 0.082, 18.948], [0.86, 4.091, 20.549], [9.711, 1.354, 19.321], [2.435, 4.799, 17.701], [7.908, 6.632, 22.83], [9.633, 5.235, 21.106], [9.66, 2.718, 20.768], [0.912, 4.104, 22.64], [6.17, 5.314, 21.004], [6.152, 0.044, 20.903], [3.167, 6.96, 18.194], [1.02, 9.229, 20.515], [2.634, 1.455, 19.014], [2.661, 1.702, 24.647], [2.658, 4.143, 24.598], [9.458, 8.495, 17.014], [9.466, 6.858, 18.494], [9.654, 1.703, 24.647], [2.661, 6.953, 24.648], [6.222, 2.865, 20.609], [7.688, 8.019, 18.817], [8.009, 4.047, 20.494], [9.561, 5.578, 16.734], [6.158, 9.393, 24.595], [7.909, 1.385, 22.821], [4.409, 6.632, 22.828], [2.666, 10.471, 20.986], [9.656, 0.267, 23.12], [4.325, 4.09, 20.489], [6.158, 6.951, 24.646], [9.659, 6.953, 24.646], [4.415, 9.356, 22.635], [4.406, 4.105, 22.639], [2.658, 0.267, 23.12], [2.621, 8.083, 19.966], [6.952, 6.777, 16.138], [0.908, 1.38, 22.837], [4.412, 9.235, 20.432], [4.41, 8.101, 24.219], [9.848, 8.068, 20.15], [2.659, 9.394, 24.588], [7.909, 2.851, 24.216], [6.066, 1.411, 19.267], [2.634, 2.765, 20.51], [7.909, 4.109, 22.634], [6.164, 1.7, 24.644], [7.908, 8.102, 24.221], [9.657, 4.145, 24.591], [6.161, 0.265, 23.119], [2.599, 5.226, 20.984], [7.924, 0.136, 19.138], [6.212, 6.659, 19.443], [7.944, 9.161, 20.544], [1.607, 5.862, 12.574], [0.909, 2.853, 24.224], [3.077, 8.424, 16.69], [2.66, 5.515, 23.124], [9.654, 9.394, 24.592], [5.687, 5.775, 13.887], [4.525, 5.538, 19.043], [0.086, 4.298, 13.84], [7.867, 2.36, 16.924], [6.403, 1.264, 17.2], [4.836, 8.055, 18.717], [4.242, 6.13, 16.453], [1.811, 2.254, 13.817], [0.743, 2.698, 18.776], [3.855, 3.682, 16.75], [1.095, 8.775, 16.352], [1.042, 7.425, 17.846], [4.288, 4.812, 12.415], [5.556, 3.091, 12.225], [1.775, 10.36, 13.212], [9.706, 0.01, 20.955], [0.632, 4.185, 17.51], [2.789, 1.991, 17.035], [5.017, 7.291, 15.067], [7.758, 9.764, 17.002], [6.183, 8.037, 20.9], [0.237, 5.247, 18.958], [8.214, 5.476, 15.265], [9.083, 0.888, 16.912], [8.141, 2.733, 18.745]]}, "run_times": ["melt and quench of 2 cells with the learned potential PET-MAD, 64 runs (167 atoms): 2,151 to 11,276 s each on 4 vCPUs (AMD EPYC, Intel Xeon).", "r²SCAN relaxation, 127 runs (167 atoms): 520 to 3,984 s each on 16 vCPUs (AMD EPYC, Intel Xeon).", "HSE06 single point, 4 runs (167 atoms): 663 to 1,108 s each on 16 vCPUs (AMD EPYC, Intel Xeon)."]}